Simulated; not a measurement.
{"formula": "MgV4O8", "space_group": "C2", "property": "surface energy and band edges", "of": {"face": "(1 1 -1)", "terminations": ["V, with 3 O at 1.16 Å beneath it as cut", "Mg, with 3 O at 0.64 Å beneath it as cut"]}, "method": {"name": "r²SCAN+U (U = 1 eV on V) on a slab", "program": "dft"}, "notes": ["The cut breaks 9.9 V–O (2.03 to 2.04 Å) and 3.3 Mg–O (1.97 Å) bonds per nm², for the two new faces together.", "The slab's two sides differ, so its energy and stress are their means, and any pair of numbers is in the order of the terminations.", "In the slab, the orbitals that have a U started from the crystal's own filling. The free atoms were slightly shaken. The outer ions' other fillings weren't searched, and one may lie lower.", "The slab is bare and stoichiometric. A learned potential (PET-OMat) chose its cut and starting positions, from which r²SCAN+U relaxed it, with its middle held.", "The remaining notes are on the crystal's structure and ground state.", "The crystal's structure is within 0.1 Å of space group Imm2.", "In our tests on oxides, the gap in r²SCAN with a U missed measured ones by 0.5 eV on average, and was about as often too wide as too narrow.", "r²SCAN+U can choose the wrong magnetic order, or give one to a crystal that really has none.", "With a U, an order of the d orbitals can distort a crystal far more than it really does."], "caution": "Some of these results are doubtful; see the notes after them.", "structure": {"cell": {"a": 8.502, "b": 7.995, "c": 5.974, "beta": 134.23}, "sites": [["Mg", "2a", 0, 0, 0], ["V", "4c", 0.0001, 0.6096, 0.7513], ["V", "4c", 0.2424, 0.8826, 0.7447], ["O", "4c", 0.0023, 0.8635, 0.7278], ["O", "4c", 0.0034, 0.3893, 0.2258], ["O", "4c", 0.2076, 0.6189, 0.2069], ["O", "4c", 0.222, 0.631, 0.7202]], "relaxed_in": "r²SCAN+U (U = 1 eV on V)", "starting_structure": "a calculated one from the Materials Project", "slab": {"atoms": 78, "thickness_A": 14.4, "surface_cell": {"a": 5.84, "b": 10.43, "gamma": 87.4}}}, "values": {"mean_surface_energy_J_per_m2": null, "ionisation_energy_eV": null, "electron_affinity_eV": null}, "ground_state": {"method": "r²SCAN+U", "program": "dft", "energy_above_hull_meV_per_atom": 83, "magnetic_order": "antiferromagnetic"}, "notes_on_the_results": {"notes": ["The slab, or the cell that it's set against, may not have kept the crystal's state of spins and orbitals. So its figures are unreliable, and none is given as a value.", "The remaining notes are on the crystal's structure and ground state.", "The crystal's relaxation began in space group Imm2 with 13 atoms in the primitive cell, and didn't keep that symmetry.", "Another structure of this formula, one from the Materials Project in space group C2/m, lies 16 meV per atom below the crystal."], "on_the_method": {"known_error": "None applies, since it gives no value."}}, "run_times": {"this_property": ["The learned potential PET-OMat, first guess at the structure, which DFT may not use (26 atoms): 16 s on 4 vCPUs (AMD EPYC).", "The learned potential PET-OMat, screening and relaxations of candidate slabs, 5 runs: from 92 s (at most 96 atoms, 1 face) to 8.4 min (at most 200 atoms, 7 faces) on 16 vCPUs, summing to 18 min.", "r²SCAN+U relaxation in a fixed cell, 7 runs (spin-polarised): from 2.1 min (26 atoms, 120 k-points, 7 steps) to 15 min (78 atoms, 12 k-points, cell with vacuum, 11 steps) on 16 vCPUs (AMD EPYC), summing to 43 min.", "r²SCAN+U single point, 10 runs (spin-polarised): from 19 s (26 atoms, 100 k-points) to 23 min (130 atoms, 15 k-points, cell with vacuum) on 16 vCPUs (AMD EPYC), summing to 47 min.", "r²SCAN+U single point with band energies, 2 runs (spin-polarised): 19 s (26 atoms, 75 k-points, bands at 1 k-point) and 4.6 min (78 atoms, 25 k-points, bands at 38 k-points, cell with vacuum) on 16 vCPUs (AMD EPYC).", "r²SCAN+U single point with band energies (26 atoms, 30 k-points, bands at 1 k-point, spin-polarised): 24 s on 4 vCPUs (AMD EPYC).", "HSE06 single point with band energies (26 atoms, 30 k-points, bands at 3 k-points, spin-polarised): 88 s on 16 vCPUs (AMD EPYC).", "HSE06 single point (52 atoms, 9 k-points, spin-polarised, cell with vacuum): 2.8 h on 16 vCPUs (AMD EPYC).", "Together these used 76 vCPU-hours.", "These runs were for 3 cuts of its faces together."]}}